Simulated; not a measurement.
{"reaction": "AlMe2Cl + H2O → AlMeCl(OH) + CH4", "what": "Exchange of Me in chlorodimethylaluminium (DMAC) with H2O, in the gas", "ligands": {"Me": "methyl", "OH": "hydroxo"}, "about": "Each species is calculated as one uncharged molecule in vacuum, in its lowest form found, whatever its form in a real solid, liquid or vapour. Molecules are chosen to fill series, and some have never been made.", "series": ["Exchange of Me in MMe2Cl with H2O, in the gas", "Exchange of Me in AlMe2Z with H2O, in the gas", "Exchange of Me in AlMe2Cl with a co-reactant, in the gas"], "method": {"program": "The DFT code, in Gaussian basis sets, with all electrons and scalar relativity (X2C).", "structures": "Shapes, conformers and spins were searched with the learned potential OrbMol-v2. The lowest few of each spin were then relaxed in PBE0-D3(BJ), which also gave the harmonic vibrations. That used x2c-TZVPPall on C and H, and the energies' basis on other atoms.", "energies": "Single points on those structures, each with a search for lower electronic states, in x2c-TZVPPall (quadruple zeta from K on) with added diffuse functions, and with no counterpoise correction. Open shells are unrestricted, and so is a singlet where that lowers it. Each species has the spin that is lowest in ωB97M-V, which is the main method. ωB97M(2) is a double hybrid.", "CCSD(T)": "On restricted Hartree–Fock orbitals, in x2c-TZVPPall, plus MP2's change on going to x2c-QZVPPall with added diffuse functions. Hf to Hg instead have cc-pwCVTZ-PP and cc-pwCVQZ-PP, with core potentials. The valence is correlated, with any shells just under it, and the rest is frozen. It isn't extrapolated to a complete basis.", "thermal_terms": "An ideal gas at 1 bar, of rigid rotors with PBE0-D3(BJ)'s unscaled harmonic vibrations. The entropy of modes under about 100 cm⁻¹ is damped by Grimme's formula. Only one conformer counts, so entropies and free energies of floppy molecules are rough. All the methods share these terms, and the spin–orbit shift.", "charges_and_bond_orders": "Intrinsic charges and spin populations come from the DFT code's own form of intrinsic atomic orbitals, and bond orders are Wiberg–Mayer indices in similar orbitals.", "spin_orbit_coupling": "Only degenerate radicals' first-order lowering is counted, from their PBE0 orbitals, or for a free atom from the DFT code's built-in PBE atom."}, "check_against_measurements": "This reaction counts as unchecked, as the check had too few cases like it. On 30 measured exchange enthalpies (nearly all the mean, per ligand, of replacing all of a centre's halides, methyls or hydrides with HF or water), ωB97M-V is off by a mean of 5 kJ/mol (11%), and passes the marks that were set beforehand.", "check_of_the_search": "Of 139 random reactions that were searched again, with 2.5 times the effort and other random starts, 0 of 263 species and 2 of 32 saddles came out over 4 kJ/mol lower. The largest fall in a barrier was 41 kJ/mol (13%). The reaction enthalpies moved by a mean of 0.1 kJ/mol (0.04%). That leaves out 1 whose repeat hadn't ended.", "products_less_reactants": {"enthalpy_at_298_K_kJ_per_mol": {"ωB97M-V": -137.1, "PBE0-D3(BJ)": -131.1, "r²SCAN-D4": -142.3, "ωB97M(2)": -138.9, "CCSD(T)": -140.8}, "agreement": "The 5 values agree on its sign. They span 11 kJ/mol, or 8% of ωB97M-V's.", "its_parts_kJ_per_mol": {"ωB97M-V electronic energy": -139.7, "spin–orbit shift": 0.0, "PBE0-D3(BJ) zero-point energy": 5.0, "heating to 298 K": -2.4}, "PBE0-D3(BJ)_entropy_at_298_K_J_per_mol_K": -18, "ωB97M-V_Gibbs_energy_at_1_bar_kJ_per_mol": {"298 K": -132, "500 K": -129, "700 K": -126}, "D3(BJ)_dispersion's_part_of_PBE0's_value_kJ_per_mol": 2.1}, "barrier": {"path": "One step, in the reactant's spin, in which one molecule of the co-reactant binds to the centre, and passes a hydrogen to the leaving ligand's donor atom. No other mechanism was searched, and one may be faster. Any complex of the two reactants isn't calculated here. Where a Lewis acid meets a base such as NH3 or H2O, the barrier from their complex can be higher by 100 kJ/mol or more.", "search": "It's the lowest found in 16 tries with the learned potential OrbMol-v2, refined in PBE0-D3(BJ). Only the potential's own saddle, which lies close by, was followed downhill to both sides.", "check_against_measurements": "This kind of step is unchecked, as the check had no such case. A check on 9 measured activation energies (of β-hydride elimination from alkyls of B, Al and Ga, and of the decay of SiH4, Si2H6 and GeH4) missed its marks, as only 5 gave a saddle in PBE0. With ωB97M-V added for such saddles, 9 of the same cases give one, and ωB97M-V is off by a mean of 10 kJ/mol (6.3%), and most on Si2H6, whose saddle lies under its products. Its changes between like molecules are 83% off, and too few are clear for a verdict.", "notes": ["The saddle lies below the separate reactants, which first bind to each other."], "from_the_separate_reactants_to_the_saddle_without_tunnelling": {"enthalpy_at_298_K_kJ_per_mol": {"ωB97M-V": -12.4, "PBE0-D3(BJ)": -21.9, "r²SCAN-D4": -32.6, "ωB97M(2)": -8.0, "CCSD(T)": -8.9}, "agreement": "The 5 values agree on its sign. They span 25 kJ/mol, or 198% of ωB97M-V's.", "its_parts_kJ_per_mol": {"ωB97M-V electronic energy": -6.6, "spin–orbit shift": 0.0, "PBE0-D3(BJ) zero-point energy": 0.7, "heating to 298 K": -6.4}, "PBE0-D3(BJ)_entropy_at_298_K_J_per_mol_K": -155, "ωB97M-V_Gibbs_energy_at_1_bar_kJ_per_mol": {"298 K": 34, "500 K": 65, "700 K": 95}, "D3(BJ)_dispersion's_part_of_PBE0's_value_kJ_per_mol": -7.5}, "saddle_in_PBE0-D3(BJ)": {"imaginary_wavenumber_cm⁻¹": 1257, "breaking": [{"bond": "O–H", "length_Å": 1.2, "order": 0.43}, {"bond": "Al–C", "length_Å": 2.109, "order": 0.41}], "forming": [{"bond": "C–H", "length_Å": 1.472, "order": 0.34}, {"bond": "Al–O", "length_Å": 1.859, "order": 0.43}], "moving_hydrogen's_intrinsic_charge_e": 0.34, "centre's_intrinsic_charge_e": 1.2, "atoms_Å": "Al 0.000 0.000 0.000; C -1.797 -0.152 0.700; H -1.812 -0.706 1.642; H -2.441 -0.692 0.001; H -2.247 0.827 0.880; C 1.241 1.302 1.101; H 0.673 2.038 1.672; H 2.232 1.715 0.890; H 1.457 0.457 1.770; Cl 1.086 -1.753 -0.521; O 0.315 1.262 -1.328; H 0.936 1.490 -0.327; H 0.867 1.016 -2.074"}}, "rates": {"method": "Transition-state theory for this one path, with no tunnelling or recrossing, for a free precursor molecule in 100 Pa of the co-reactant. It's capped where the step or its reverse would outrun the collisions of hard spheres 5 Å across. Where the two bind by over about 90 kJ/mol, most of the precursor can be held as their complex, and reacts more slowly than this. It's the forward rate alone, in the high-pressure limit, so a small molecule at a reactor's pressure can be far slower, and a surface far faster. The rates aren't checked against measurements, and an error of 10 kJ/mol changes one 8-fold at 300 °C. The methods share their entropies, whose error can be tenfold too, and isn't in the spread.", "200 °C": {"log10_of_the_rate_per_s": {"ωB97M-V": 3.3, "PBE0-D3(BJ)": 4.3, "r²SCAN-D4": 5.5, "ωB97M(2)": 2.8, "CCSD(T)": 2.9}, "spread_across_methods_in_powers_of_ten": 2.7, "in_ωB97M-V": {"set_by": "the saddle", "ΔH_kJ_per_mol": -13, "log10_of_the_prefactor_of_exp(−ΔH/RT)_per_s": 1.9}}, "300 °C": {"log10_of_the_rate_per_s": {"ωB97M-V": 3.1, "PBE0-D3(BJ)": 4.0, "r²SCAN-D4": 5.0, "ωB97M(2)": 2.8, "CCSD(T)": 2.8}, "spread_across_methods_in_powers_of_ten": 2.2, "in_ωB97M-V": {"set_by": "the saddle", "ΔH_kJ_per_mol": -12, "log10_of_the_prefactor_of_exp(−ΔH/RT)_per_s": 2.0}}, "400 °C": {"log10_of_the_rate_per_s": {"ωB97M-V": 3.1, "PBE0-D3(BJ)": 3.8, "r²SCAN-D4": 4.6, "ωB97M(2)": 2.7, "CCSD(T)": 2.8}, "spread_across_methods_in_powers_of_ten": 1.9, "in_ωB97M-V": {"set_by": "the saddle", "ΔH_kJ_per_mol": -11, "log10_of_the_prefactor_of_exp(−ΔH/RT)_per_s": 2.2}}}, "species": [{"species": "AlMe2Cl", "name": "chlorodimethylaluminium (DMAC)", "formula": "C2H6AlCl", "spin": "singlet", "starts_relaxed": {"by the learned potential": 16, "by DFT, until clearly higher": 1}, "in_PBE0-D3(BJ)": {"bonds_to_the_centre": [{"ligand": "Me", "count": 2, "distances_Å": {"Al–C": 1.941}, "bond_order": 0.83, "relaxed_force_constant_N_per_m": 238, "ligand's_intrinsic_charge_e": -0.37}, {"ligand": "Cl", "count": 1, "distances_Å": {"Al–Cl": 2.114}, "bond_order": 0.94, "relaxed_force_constant_N_per_m": 235, "ligand's_intrinsic_charge_e": -0.39}], "angles_degrees": {"C–Al–C": [128], "C–Al–Cl": [116]}, "centre's_charge_e": {"intrinsic": 1.14, "Bader": 2.31}, "dipole_moment_D": 2.12, "highest_filled_level_eV": -7.92, "orbital_gap_eV": 7.22, "zero_point_energy_kJ_per_mol": 189.9, "entropy_at_298_K_J_per_mol_K": 350, "strongest_harmonic_infrared_bands_[cm⁻¹,km/mol]": [[454, 36], [693, 64], [722, 99], [748, 165], [1220, 48]], "atoms_Å": "Al 0.000 0.000 0.000; C -1.931 0.052 -0.186; H -2.400 -0.671 0.487; H -2.225 -0.234 -1.200; H -2.353 1.036 0.026; C 1.180 1.457 0.505; H 0.649 2.398 0.658; H 1.944 1.617 -0.261; H 1.714 1.215 1.428; Cl 0.928 -1.859 -0.391"}}, {"species": "H2O", "name": "water", "formula": "H2O", "smiles": "O", "spin": "singlet"}, {"species": "AlMeCl(OH)", "name": "chloro(hydroxo)(methyl)aluminium", "formula": "CH4AlClO", "spin": "singlet", "starts_relaxed": {"by the learned potential": 24, "by DFT, until clearly higher": 3}, "in_PBE0-D3(BJ)": {"bonds_to_the_centre": [{"ligand": "Me", "count": 1, "distances_Å": {"Al–C": 1.928}, "bond_order": 0.84, "relaxed_force_constant_N_per_m": 250, "ligand's_intrinsic_charge_e": -0.36}, {"ligand": "Cl", "count": 1, "distances_Å": {"Al–Cl": 2.104}, "bond_order": 0.93, "relaxed_force_constant_N_per_m": 245, "ligand's_intrinsic_charge_e": -0.39}, {"ligand": "OH", "count": 1, "distances_Å": {"Al–O": 1.689}, "bond_order": 0.82, "relaxed_force_constant_N_per_m": 412, "ligand's_intrinsic_charge_e": -0.5}], "angles_degrees": {"C–Al–Cl": [121], "C–Al–O": [121], "Cl–Al–O": [118]}, "centre's_charge_e": {"intrinsic": 1.25, "Bader": 2.39}, "dipole_moment_D": 0.75, "highest_filled_level_eV": -8.74, "orbital_gap_eV": 7.96, "zero_point_energy_kJ_per_mol": 134.2, "entropy_at_298_K_J_per_mol_K": 335, "strongest_harmonic_infrared_bands_[cm⁻¹,km/mol]": [[387, 119], [629, 108], [726, 222], [886, 114], [3975, 83]], "atoms_Å": "Al 0.000 0.000 0.000; C -1.240 -1.457 -0.239; H -2.267 -1.130 -0.059; H -1.181 -1.870 -1.247; H -1.034 -2.260 0.474; Cl 0.107 1.056 1.817; O 1.038 0.465 -1.249; H 1.664 1.180 -1.175"}}, {"species": "CH4", "name": "methane", "formula": "CH4", "smiles": "C", "spin": "singlet"}], "run_times": ["search over shapes, conformers and spins, with the learned potential OrbMol-v2, 4 runs (3 to 10 atoms): 13 to 37 s each on 4 vCPUs (AMD EPYC).", "PBE0-D3(BJ) relaxations and vibrations, in the DFT code, 4 runs (3 to 10 atoms): 7 to 61 s each on 4 vCPUs (AMD EPYC).", "single points in four functionals, with PBE0's charges and bond orders, in the DFT code, 5 runs (3 to 13 atoms): 13 to 39 s each on 4 vCPUs (AMD EPYC).", "CCSD(T) in a triple-zeta basis, and MP2 in a quadruple-zeta one, in the DFT code, 2 runs (8 to 10 atoms): 10 to 15 s each on 8 vCPUs (AMD EPYC).", "CCSD(T) in a triple-zeta basis, and MP2 in a quadruple-zeta one, in the DFT code, 2 runs (3 to 5 atoms): 3 to 5 s each on 4 vCPUs (AMD EPYC).", "search for the saddle point, with the learned potential OrbMol-v2 (13 atoms): 97 s on 4 vCPUs (Intel Xeon).", "PBE0-D3(BJ) saddle search and vibrations, in the DFT code (13 atoms): 41 s on 4 vCPUs (AMD EPYC).", "CCSD(T) in a triple-zeta basis, and MP2 in a quadruple-zeta one, in the DFT code (13 atoms): 21 s on 16 vCPUs (AMD EPYC)."]}